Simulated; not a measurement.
{"formula": "Ru2HfSn", "space_group": "Fm-3m", "property": "relaxed structure and ground state", "method": {"name": "PBE0", "program": "dft", "in_general": "The crystal is relaxed with density functional theory in a plane-wave PAW code, using PBE0, a hybrid functional with a quarter of exact exchange, with spin. DFT starts from a learned potential's guess (PET-MAD or PET-OMat) where that lies near the starting structure, and from the starting structure too where the guess goes far. A few collinear magnetic orders are tried wherever a moment survives, and the relaxation keeps the starting symmetry unless such an order lowers it. All this is at 0 K, for perfectly ordered crystals, without zero-point energy, spin–orbit coupling, a Hubbard U or long-range dispersion forces. Here r²SCAN relaxes each crystal first and searches its magnetic orders. PBE0 then relaxes it again on a coarser k-mesh, and its energy is corrected to the usual mesh by the change that r²SCAN shows between the two. In HSE06, where we tested it, that leaves an error of about 2 meV per atom in an insulator, and up to 20 in a metal. Where both functionals give a crystal no moments and a gap of over 0.15 eV, and r²SCAN shows that the coarser mesh displaces its structure, that is corrected in the same way."}, "caution": "Some of these results are doubtful; see the notes after them.", "structure": {"cell": {"a": 6.386}, "sites": [["Ru", "8c", 0.25, 0.25, 0.25], ["Hf", "4a", 0, 0, 0], ["Sn", "4b", 0.5, 0.5, 0.5]], "relaxed_in": "PBE0", "starting_structure": "a calculated one from the Materials Project", "before_relaxation": {"space_group": "Fm-3m", "cell": {"a": 6.402}, "sites": [["Ru", "8c", 0.25, 0.25, 0.25], ["Hf", "4a", 0, 0, 0], ["Sn", "4b", 0.5, 0.5, 0.5]]}}, "values": {"volume_Å3_per_atom": 16.28, "density_g_per_cm3": 12.73, "formation_energy_eV_per_atom": -0.924, "band_gap_eV": 0.94, "least_direct_gap_eV": 0.94, "magnetic_order": "none"}, "notes_on_the_results": {"notes": ["Relaxed Ru₂HfSn: space group Fm-3m, 4 atoms in the primitive cell, 16.28 Å³ per atom, 12.73 g/cm³", "Neighbours: Ru has 4 Sn at 2.77 Å, 4 Hf at 2.77 Å and 6 Ru at 3.19 Å. Hf has 8 Ru at 2.77 Å and 6 Sn at 3.19 Å. Sn has 8 Ru at 2.77 Å and 6 Hf at 3.19 Å.", "Formation energy: −0.924 eV per atom, from hcp Ru (space group P6_3/mmc), hcp Hf (space group P6_3/mmc) and grey Sn (space group Fd-3m).", "Magnetism: no moments. No lower state with moments came from a search in r²SCAN, or from a start with high spins in PBE0.", "r²SCAN had relaxed the crystal to 16.41 Å³ per atom.", "Band gap (PBE0): 0.94 eV, direct, at Γ. The conduction bands are as low at a point near k = (0.11, 0, 0), to within 0.01 eV. Here k is in the reciprocal axes of the conventional cell. On this structure r²SCAN has no gap. PBE0 is meant for wide gaps. In our tests, those that it put under 5 eV were 0.5 eV too wide on average, though ZnO's and AgCl's were a little too narrow."], "on_the_method": {"caveats": ["Here k is in the reciprocal axes of the conventional cell. On this structure r²SCAN has no gap. PBE0 is meant for wide gaps. In our tests, those that it put under 5 eV were 0.5 eV too wide on average, though ZnO's and AgCl's were a little too narrow."]}}, "run_times": {"this_calculation": ["The learned potential PET-MAD, first guess at the structure, which DFT may not use (4 atoms): 13 s on 4 vCPUs (AMD EPYC).", "r²SCAN single point, 6 runs (4 atoms): from 3 s (7×7×7 k-mesh) to 7 s (8×8×8 k-mesh, spin-polarised, light settings) on 4 vCPUs, summing to 31 s.", "r²SCAN relaxation, 2 runs (4 atoms): 7 s (15×15×15 k-mesh, 2 steps) and 14 s (8×8×8 k-mesh, 5 steps) on 4 vCPUs (AMD EPYC).", "PBE0 single point, 3 runs (4 atoms): from 8 s (6×6×6 k-mesh) to 13 s (7×7×7 k-mesh, spin-polarised) on 16 vCPUs, summing to 33 s.", "PBE0 single point (4 atoms, 7×7×7 k-mesh, spin-polarised): 58 s on 16 vCPUs (AMD EPYC).", "PBE0 relaxation (4 atoms, 7×7×7 k-mesh, 4 steps): 28 s on 16 vCPUs (AMD EPYC).", "r²SCAN single point with band energies, 3 runs (4 atoms, 9×9×9 k-mesh): from 3 s (bands at 11 k-points) to 7 s (bands at 376 k-points) on 4 vCPUs (AMD EPYC), summing to 15 s.", "PBE0 single point with band energies (4 atoms, 6×6×6 k-mesh, bands at 2 k-points): 10 s on 16 vCPUs (AMD EPYC).", "Together these used 40 vCPU-minutes."]}}